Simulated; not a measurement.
{"formula": "C11H10BrN3O", "space_group": "P-1", "property": "band gap", "method": {"name": "HSE06, without phonons or spin–orbit coupling, but for the values that name the coupling", "program": "dft", "known_error": "In our tests on crystals of molecules or rare-gas atoms, HSE06's gap was 2 to 4.6 eV narrower than our G₀W₀'s and 3.8 narrower than one measured band gap, though 0.3 above one edge of absorption."}, "notes": ["HSE06's band edges were sought on its k-mesh, at points where the ground state's bands lie at or near their edges, and where its own levels pointed to a narrower gap. So a place that symmetry doesn't fix is usually taken from those bands, and is only rough.", "Coordinates of k are in the reciprocal axes of the conventional cell."], "values": {"band_gap_eV": 4.34, "gap_type": "indirect, but nearly direct", "valence_top_at": "zone-boundary point k = (0.5, 0.5, 0.5)", "conduction_bottom_at": "near k = (0.34, −0.19, 0.05)", "least_direct_gap_eV": 4.35, "least_direct_gap_at": "near k = (0.34, −0.19, 0.05)", "band_gap_with_spin_orbit_eV": 4.34}, "structure": {"cell": {"a": 5.464, "b": 6.451, "c": 15.085, "alpha": 85.95, "beta": 79.81, "gamma": 89.36}, "sites": [["C", "2i", -0.0051, 0.1156, 0.347], ["C", "2i", 0.153, 0.7107, 0.6643], ["C", "2i", 0.1753, 0.0794, 0.4076], ["C", "2i", 0.2107, 0.5265, 0.6115], ["C", "2i", 0.2803, 0.4183, 0.1224], ["C", "2i", 0.3355, 0.4105, 0.8062], ["C", "2i", 0.3235, 0.8825, 0.3995], ["C", "2i", 0.3453, 0.6264, 0.104], ["C", "2i", 0.3992, 0.619, 0.7871], ["C", "2i", 0.41, 0.2948, 0.1773], ["C", "2i", 0.4649, 0.2865, 0.8609], ["H", "2i", 0.1135, 0.3875, 0.6452], ["H", "2i", 0.1548, 0.5542, 0.5462], ["H", "2i", 0.134, 0.3521, 0.0933], ["H", "2i", 0.1816, 0.3442, 0.7814], ["H", "2i", 0.1982, 0.7488, 0.4126], ["H", "2i", 0.365, 0.1316, 0.1913], ["H", "2i", 0.4099, 0.494, 0.6019], ["H", "2i", 0.4238, 0.8741, 0.3303], ["H", "2i", 0.4114, 0.1257, 0.8774], ["H", "2i", 0.4539, 0.8748, 0.4465], ["O", "2i", 0.2077, 0.209, 0.4601], ["N", "2i", 0.0291, 0.0174, 0.7175], ["N", "2i", 0.1766, 0.9379, 0.7687], ["N", "2i", 0.2544, 0.7497, 0.737], ["Br", "2i", 0.1772, 0.7976, 0.0268]], "relaxed_in": "r²SCAN+rVV10", "starting_structure": "a measured one from the Crystallography Open Database"}, "ground_state": {"method": "r²SCAN+rVV10", "program": "dft", "energy_above_hull_meV_per_atom": 306, "band_gap_eV": 3.53, "magnetic_order": "none"}, "notes_on_the_results": {"notes": ["Spin–orbit coupling doesn't change the gap in r²SCAN on this structure, and so is taken not to change HSE06's.", "The remaining notes are on the crystal's structure and ground state.", "Its volume ends 5% smaller than in the measured structure from which it began. The calculation leaves out thermal and zero-point expansion."]}, "run_times": {"this_property": ["HSE06 single point with band energies (52 atoms, 12 k-points, bands at 8 k-points): 28 s on 16 vCPUs (AMD EPYC).", "r²SCAN single point, 2 runs (52 atoms): 8 s (24 k-points) and 18 s (80 k-points) on 16 vCPUs (AMD EPYC).", "r²SCAN single point with band energies, 2 runs (52 atoms, 24 k-points): 10 s (bands at 38 k-points) and 20 s (bands at 84 k-points) on 16 vCPUs (AMD EPYC).", "r²SCAN+SOC single point with band energies (52 atoms, 24 k-points, with a search for the band edges over many further k-points): 25 s on 16 vCPUs (AMD EPYC).", "Together these used 29 vCPU-minutes.", "Of these, the runs added for a study of the band edges with spin–orbit coupling (methods run: r²SCAN, r²SCAN+SOC) used 22 vCPU-minutes.", "A calculation may also rest on runs that weren't added for it."]}}